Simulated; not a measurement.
{"formula": "La6Co13Sb", "space_group": "I4/mcm", "property": "electric field gradients and quadrupole couplings", "method": {"name": "r²SCAN", "program": "dft", "known_error": "In our tests on 74 crystals, none a known magnet or with a U, 83 quadrupole couplings lay typically 10% from the measured ones, but small ones can be far off, and in four salts with nearly degenerate d orbitals Fe's Mössbauer splittings were mostly 1.6 to 3 times too large."}, "notes": ["The gradients are for atoms at rest. Vzz is the tensor's principal value of largest size. A coupling is the size of eQVzz/h, for the isotope's tabulated quadrupole moment Q (Stone, IAEA, INDC(NDS)-0833, 2021). A site's number counts its element's sites in the structure's order.", "Spin–orbit coupling is left out, which can move the gradients at and beside Sb. In our tests it moved some heavy elements' by next to nothing, and Bi's in Bi₂Se₃ by over half.", "The gradients are those of the magnetic state, whose order, uneven filling of the orbitals or slight distortion can give a site a gradient or an asymmetry that the structure's symmetry forbids. Where it makes a site's atoms differ, the largest is given. An NQR line leaves out the hyperfine field of that order, which would split it.", "The remaining notes are on the crystal's structure and ground state.", "r²SCAN puts the magnetic metals Cr, Fe and Co too low in energy beside many of their compounds, so one that has been made can seem unstable, most of all where that element is among its competing phases.", "r²SCAN can give a metal moments that are too large, or that the real one lacks, and can choose the wrong order."], "caution": "Some of these results are doubtful; see the notes after them.", "values": {"sites": {"La1": {"Vzz_1e21_V_per_m2": 4.17, "asymmetry": 0.0, "isotope": "139La", "quadrupole_coupling_size_MHz": 20.8, "highest_NQR_line_MHz": 4.45}, "La2": {"Vzz_1e21_V_per_m2": -4.92, "asymmetry": 0.72, "isotope": "139La", "quadrupole_coupling_size_MHz": 24.5, "highest_NQR_line_MHz": 4.96}, "Co1": {"Vzz_1e21_V_per_m2": -1.71, "asymmetry": 0.33, "isotope": "59Co", "quadrupole_coupling_size_MHz": 17.4, "highest_NQR_line_MHz": 3.68}, "Co2": {"Vzz_1e21_V_per_m2": -1.74, "asymmetry": 0.62, "isotope": "59Co", "quadrupole_coupling_size_MHz": 17.7, "highest_NQR_line_MHz": 3.64}, "Co3": {"Vzz_1e21_V_per_m2": -1.8, "asymmetry": 0.04, "isotope": "59Co", "quadrupole_coupling_size_MHz": 18.3, "highest_NQR_line_MHz": 3.92}, "Co4": {"Vzz_1e21_V_per_m2": -2.86, "asymmetry": 0.87, "isotope": "59Co", "quadrupole_coupling_size_MHz": 29.1, "highest_NQR_line_MHz": 5.73}, "Sb": {"Vzz_1e21_V_per_m2": -0.28, "asymmetry": 0.0, "Vzz_axis": "along c (towards a neighbouring La)", "isotope": "121Sb", "quadrupole_coupling_size_MHz": 3.73, "highest_NQR_line_MHz": 1.12}}}, "structure": {"cell": {"a": 7.975, "c": 23.832}, "sites": [["La", "8f", 0, 0, 0.1024], ["La", "16l", 0.1554, 0.6554, 0.1825], ["Co", "4d", 0, 0.5, 0], ["Co", "16k", 0.0635, 0.2103, 0], ["Co", "16l", 0.1128, 0.6128, 0.4139], ["Co", "16l", 0.1789, 0.6789, 0.0546], ["Sb", "4a", 0, 0, 0.25]], "relaxed_in": "r²SCAN", "starting_structure": "a calculated one from the Materials Project"}, "ground_state": {"method": "r²SCAN", "program": "dft", "energy_above_hull_meV_per_atom": 16, "magnetic_order": "ferromagnetic"}, "notes_on_the_results": {"notes": ["At Sb, a coarser mesh of k-points changes the gradient by 7%.", "By Löwdin's projections, Sb's p orbital along the axis of Vzz holds 1.28 electrons, and the two across it 1.28 each on average. These counts move charge from anions to cations, so they compare only between sites with like neighbours, and to about 0.03 electron. In our tests an imbalance of under 0.2 electron followed the gradient poorly.", "At La1, La2, Co1, Co2, Co3 and Co4, a coarser mesh of k-points may change the gradient by up to a quarter, or by 0.04 × 10²¹ V/m² where it is small.", "Where the asymmetry is near 1, Vzz's sign and axis say little."]}, "run_times": {"this_property": ["r²SCAN single point with electric field gradients, 2 runs (40 atoms, spin-polarised): 3.0 min (72 k-points) and 3.8 min (147 k-points) on 16 vCPUs (AMD EPYC).", "r²SCAN single point (40 atoms, 200 k-points, spin-polarised): 7.1 min on 16 vCPUs (AMD EPYC).", "Together these used 3.7 vCPU-hours."]}}